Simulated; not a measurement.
{"formula": "MgCd2Se2S", "space_group": "Cmc2_1", "property": "point defect", "of": {"defect": "S vacancy"}, "method": {"name": "r²SCAN+rVV10 supercell at one k-point, searched from several starting structures in PBEsol, corrected for its size, and set against HSE06's band edges", "program": "VASP 6.6.1, with our DFT code for the band edges and the permittivity, and pydefect 0.10.1 for the correction", "known_error": "Seven anion vacancies' levels were 0.6 eV from measured ones on average; formation energies were 0.5 eV off for Schottky and Frenkel pairs, nearly all in halides, and a like calculation of neutral oxygen vacancies was 0.8 eV off."}, "notes": ["Charges from +2 to 0 were calculated, in a supercell of 48 atoms whose images lie 10.0 Å apart. There, at one mean-value k-point, away from Γ, VASP relaxed seven defect structures with PBEsol, and then, with r²SCAN+rVV10, the best at each charge that the defect held. A relaxation stops, often at its first step in the second functional, once it is predicted to gain under 4 meV more in the first or 8 meV in the second, and that gain is counted. One that runs out of steps may have up to 50 meV left. The size correction (after Kumagai and Oba) uses a static permittivity of 8.1 to 8.7 by axis.", "The remaining notes are on the crystal's structure and ground state.", "The gap in r²SCAN+rVV10 is typically 20 to 30% too narrow, by our tests."], "caution": "Some of these results are doubtful; see the notes after them.", "values": {"host_band_gap_eV": 2.46, "stable_charges": [2, 0], "further_charges_may_be_stable": true, "transition_levels": [{"charges": "+2/0", "above_valence_band_eV": 1.11, "below_conduction_band_eV": 1.35}], "formation_energy_with_fermi_level_at_valence_band_top_eV": {"+2": -0.7, "+1": 0.77, "0": 1.53}, "formation_energy_with_fermi_level_in_mid_gap_eV": 1.53, "growth_for_these_energies": {"favours_the_defect": "most", "chemical_potentials_from_elements_at_0_K_eV": {"S": -1.91}, "in_equilibrium_with": ["the phases into which the crystal would decompose, in its place", "elemental Cd", "solid CdSe from the Materials Project", "solid MgS from the Materials Project", "solid MgSe from the Materials Project"]}, "opposite_growth": {"chemical_potentials_from_elements_at_0_K_eV": {"S": -0.12}, "in_equilibrium_with": ["the phases into which the crystal would decompose, in its place", "elemental Se", "solid CdSe from the Materials Project", "solid CdS from the Materials Project"], "adds_to_formation_energy_eV": 1.79}, "capture_of_a_carrier": {"charge_before": 1, "captures": "hole", "zero_phonon_line_eV": 1.47, "relaxation_energy_eV": 1.13, "mean_phonon_energy_meV": 13, "huang_rhys_factor": 89.6, "classical_barrier_to_nonradiative_capture_eV": 0.03, "emission_peak_if_radiative_eV": null, "emission_width_at_300_K_eV": null}}, "structure": {"cell": {"a": 12.679, "b": 7.286, "c": 6.844}, "sites": [["Mg", "4a", 0, 0.153, 0], ["Cd", "8b", 0.1608, 0.3266, 0.4818], ["Se", "8b", 0.1607, 0.327, 0.869], ["S", "4a", 0, 0.1538, 0.3571]], "relaxed_in": "r²SCAN+rVV10", "starting_structure": "a calculated one from the Alexandria database"}, "ground_state": {"method": "r²SCAN+rVV10", "program": "our DFT code", "energy_above_hull_meV_per_atom": 42, "magnetic_order": "none"}, "notes_on_the_results": {"notes": ["Aligned by the mean electrostatic potential, HSE06's valence-band top lies 0.32 eV below r²SCAN+rVV10's, and its conduction-band bottom 0.19 eV above r²SCAN+rVV10's, whose gap is 1.95 eV with the supercell's settings. Unless it is said below, a deep level stays put while those edges move, so its depth changes by that edge's shift.", "The level (+2/0) takes more than one electron at once (negative U), and there the charge +1 lies 0.36 eV higher.", "At a charge of +2, its 2 nearest Mg (at first 2.44 Å away) move about 0.7 Å outwards, and its 2 nearest Cd (at first 2.54 Å away) move about 0.65 Å outwards. At a charge of 0, its 2 nearest Mg (at first 2.44 Å away) move about 0.05 Å outwards, and its 2 nearest Cd (at first 2.54 Å away) move about 0.6 Å inwards.", "These energies put the crystal 42 meV per atom above its competing phases of other formulas, so it is taken as level with them, which narrows the chemical potentials' range or fixes them.", "At a charge of +1 the defect can capture a hole from the valence-band top, which frees 1.47 eV. The atoms then move, by 11.8 amu^½ Å in mass-weighted distance, and give 1.13 eV to phonons, so the emission peaks at 0.34 eV. Of that relaxation, 0.15 eV is the correction for the cell's size, mostly for the ions' polarisation beyond it. The motion and its forces are only those within the cell. By the forces that set off that motion, the phonons' mean energy is 13 meV, and so the Huang–Rhys factor is 90. That makes the band 0.28 eV wide at half its height in the cold, and 0.57 eV at 300 K. The two states' parabolas cross 0.03 eV up, which is the classical barrier to capture without light. Any error in HSE06's gap passes into these energies. This capture is at the level (+2/+1), 1.47 eV above the valence-band top and 0.99 eV below the conduction-band bottom. That isn't among the levels above, since the state at a charge of +1 misses being stable by 0.36 eV where it comes nearest. In that state, with one unpaired electron and 45% of the atoms' spin on two Cd and one Se, its 2 nearest Mg (at first 2.44 Å away) move by 0.1 to 0.7 Å outwards, and its 2 nearest Cd (at first 2.54 Å away) move about 0.05 Å inwards. Stiff modes rule the phonons' mean energy, so the Huang–Rhys factor is a lower bound. By these energies so much of what the capture frees goes to phonons that it would hardly give light, so its peak and width are only for information. In our tests in GaN, this method's emission peaks were 0.15 to 0.9 eV too low.", "No run was made at a negative charge, since the search stops where PBEsol shows no level of the defect's own for more electrons, so such a state isn't ruled out.", "With the Fermi level less than 0.35 eV above the valence-band top its energy is below zero, so it would form until it had pushed the Fermi level back.", "HSE06 often makes so wide a gap too narrow, by a few tenths of an eV or, in the widest, by over 2 eV, so levels may lie further from one edge or both than is given, and one just inside the true gap may be missed. The edges' error also passes into the formation energies of charged states, and of those with a shallow or localised carrier."]}, "run_times": {"this_property": ["Our DFT code, r²SCAN single point, 2 runs (12 atoms): 14 s (36 k-points) and 30 s (120 k-points) on 4 vCPUs (AMD EPYC).", "Our DFT code, r²SCAN single point with band energies, 2 runs (12 atoms, 36 k-points): 13 s (bands at 4 k-points) and 38 s (bands at 55 k-points) on 4 vCPUs (AMD EPYC).", "Our DFT code, HSE06 single point with band energies (12 atoms, 36 k-points, bands at 1 k-point): 86 s on 16 vCPUs (AMD EPYC).", "Our DFT code, r²SCAN single point with band energies (12 atoms, 64 k-points, bands at 4 k-points): 12 s on 4 vCPUs (AMD EPYC 9R45).", "Our DFT code, r²SCAN DFPT Γ-point phonons, permittivity and Born charges with their ground state (12 atoms, 60 k-points, 5×5×5 k-mesh for the density and further k-points of its own for the field's response): 7.2 min on 4 vCPUs (Intel Xeon 6975P-C).", "pydefect, finite-size charge corrections, 8 runs: 2 to 3 s each on 4 vCPUs (AMD EPYC), summing to 17 s.", "Its runs, timed or not, include those on the perfect crystal, and any on an element, but not those behind its hull of competing phases."]}}